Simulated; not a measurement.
{"formula": "Rb2PuHfTe4", "space_group": "P2/m", "property": "plasma frequency and Fermi velocity", "method": {"name": "r²SCAN+rVV10", "program": "The DFT code and BoltzTraP2 26.3.1", "known_error": "In our tests on 28 metals, its plasma frequencies missed the measured ones by 13% in the median and were mostly too high, most of all in the magnets Fe and FeSn, at 1.7 and 2.6 times the measured."}, "notes": ["BoltzTraP2 interpolated the bands from 5746 irreducible k-points. The sums over the Fermi surface are at 300 K, without spin–orbit coupling. The plasma frequency is Drude's, unscreened. All electrons are taken to have one mean free path λ, which isn't calculated. Correlations that make electrons heavier are left out.", "In reality an actinide's 5f bands are much changed by spin–orbit coupling and by correlation, which are left out, so these figures are only a rough guide wherever those bands reach the Fermi level.", "These are the figures of the magnetic order that is given, and can change much with that order.", "The remaining notes are on the crystal's structure and ground state.", "A partly filled 5f shell has several states in r²SCAN, and a calculation can end in one that is up to 0.1 eV per atom above the lowest, with another gap and another ranking of the magnetic orders. In our tests, r²SCAN's volumes for metals with moments on plutonium ran from 6% too small to 10% too large.", "The ground state's moments on plutonium are the spins alone, without the orbital moments that spin–orbit coupling brings. The real moments on plutonium, and their order, may be quite different, and in many such metals they vanish.", "DFT can miss strong correlation in the 5f bands of plutonium, so the real states at the Fermi level may be quite different.", "r²SCAN+rVV10 can give a metal moments that are too large, or that the real one lacks, and can choose the wrong order."], "caution": "Some of these results are doubtful; see the notes after them.", "structure": {"cell": {"a": 7.647, "b": 4.36, "c": 8.845, "beta": 106.21}, "sites": [["Rb", "1a", 0, 0, 0], ["Rb", "1e", 0.5, 0.5, 0], ["Pu", "1f", 0, 0.5, 0.5], ["Hf", "1g", 0.5, 0, 0.5], ["Te", "2m", 0.2558, 0, 0.7039], ["Te", "2n", 0.2872, 0.5, 0.3051]], "relaxed_in": "r²SCAN+rVV10", "starting_structure": "a calculated one from the Alexandria database"}, "values": {"plasma_frequency_eV": 1.48, "rms_fermi_velocity_1e5_m_per_s": 2.46, "resistivity_times_mean_free_path_1e-16_ohm_m2": 63.1, "lowest_plasma_frequency_eV": 0.12, "highest_plasma_frequency_eV": 1.98, "resistivity_times_mean_free_path_along_best_axis_1e-16_ohm_m2": 37.5, "resistivity_times_mean_free_path_along_worst_axis_1e-16_ohm_m2": null}, "ground_state": {"method": "r²SCAN+rVV10", "program": "dft", "energy_above_hull_meV_per_atom": 33, "magnetic_order": "antiferromagnetic", "kind_of_order_is_decided_in_this_method": false}, "notes_on_the_results": {"notes": ["The plasma frequency is 1.98 eV along b, 1.63 along a and 0.12 normal to the ab plane, with a root mean square of 1.48. On their own k-mesh, these sums have 0.49 states per eV and atom at the Fermi level.", "The resistivity times λ is 37.5 × 10⁻¹⁶ Ω m² along b, 48.1 along a and 11000 normal to the ab plane, with a harmonic mean of 63.1. A product of over 999 isn't given as a value, since it is only rough, and the k-mesh's noise can make it far too low.", "A plasma frequency under 0.2 eV may be mostly the k-mesh's noise.", "The remaining notes are on the crystal's structure and ground state.", "The magnetic order is undecided, since the lowest states are too close to rank with confidence."]}, "run_times": {"this_property": ["r²SCAN+rVV10 single point with band energies, 24 runs (16 atoms, 160 k-points, spin-polarised): from 1.9 min (bands at 44 k-points) to 14 min (bands at 575 k-points) on 16 vCPUs, summing to 3.8 h.", "BoltzTraP2, band interpolation and Boltzmann transport, 5 runs (16 atoms, 14 bands): from 3 s (44 irreducible k-points) to 19 s (2,082 irreducible k-points) on 4 vCPUs, summing to 34 s.", "BoltzTraP2, band interpolation and Boltzmann transport (16 atoms, 14 bands, 5,746 irreducible k-points): 79 s on 32 vCPUs (AMD EPYC).", "Together these used 62 vCPU-hours."]}}